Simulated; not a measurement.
{"formula": "CrP2O7", "space_group": "C2", "property": "relaxed structure and formation energy", "method": {"name": "r²SCAN+U (U = 1 eV on Cr)", "program": "dft", "known_error": "On oxides and halides with a U in our tests, it missed measured formation enthalpies by 0.03 eV per atom and volumes by 1% on average. Its competing phases and elements may have used any of our builds. Put on one zero, their energies agreed within 0.13 meV per atom in nine of ten, but about one magnetic run in fifty ended in another state."}, "notes": ["A learned potential took the relaxation's first steps, and DFT finished it. No distortion of lower symmetry was looked for, except any that an order of spins or orbitals brings, so the crystal may be unstable against one.", "The hull is built from a list of measured and predicted phases of these elements, in the same method. Most of those were relaxed by a learned potential and then loosely by DFT, which in a few left the potential's cell as it was.", "The energies of the metals with a U, and of O₂, F₂ and Cl₂, each have a shift that is fitted to measured formation enthalpies.", "A label such as O1 counts that element's sites, in the structure's order.", "The formation energy is relative to Cr's fitted energy, black P (measured enthalpies usually start from red P or else from white P, which lies higher) and O₂'s fitted energy.", "The relaxed crystal is itself among the listed phases, one from the Materials Project.", "r²SCAN+U can choose the wrong magnetic order, or give one to a crystal that really has none."], "caution": "Some of these results are doubtful; see the notes after them.", "structure": {"cell": {"a": 6.456, "b": 7.736, "c": 4.452, "beta": 102.37}, "sites": [["Cr", "2a", 0, 0, 0], ["P", "4c", 0.2031, 0.349, 0.413], ["O", "2b", 0, 0.4364, 0.5], ["O", "4c", 0.1326, 0.8274, 0.2895], ["O", "4c", 0.1394, 0.1743, 0.2707], ["O", "4c", 0.2363, 0.9752, 0.8182]], "relaxed_in": "r²SCAN+U (U = 1 eV on Cr)", "before_relaxation": {"source": "a calculated one from the Alexandria database", "space_group": "C2", "cell": {"a": 6.625, "b": 7.857, "c": 4.548, "beta": 102.8}, "sites": [["Cr", "2a", 0, 0, 0], ["P", "4c", 0.2001, 0.354, 0.4094], ["O", "2b", 0, 0.4364, 0.5], ["O", "4c", 0.1333, 0.8351, 0.2971], ["O", "4c", 0.1436, 0.1807, 0.2677], ["O", "4c", 0.2392, 0.9848, 0.806]]}}, "values": {"formation_energy_eV_per_atom": -2.274, "energy_above_hull_meV_per_atom": 49, "band_gap_eV": 0.0, "states_at_fermi_level_per_eV_per_atom": 0.07, "unenhanced_sommerfeld_coefficient_mJ_per_K2_per_mol_of_atoms": 0.16, "density_g_per_cm3": 3.46, "volume_Å3_per_atom": 10.86, "magnetic_order": "ferromagnetic", "kind_of_order_is_decided_in_this_method": false, "net_moment_μB_per_formula_unit": 2.0, "dimensions_of_bonding": 3, "is_polar": true, "nearest_neighbours_Å": {"P–O": 1.51, "Cr–O": 1.88}, "neighbours": {"Cr": "6 O (2 at 1.88, 2 at 1.90 and 2 at 1.92 Å) [CrO₆ octahedron, angles 86 to 97°]", "P": "4 O at 1.51 to 1.59 Å", "O1": "2 P at 1.59 Å (130° apart)", "O2": "1 P at 1.52 Å and 1 Cr at 1.92 Å (P–O–Cr 129°)", "O3": "1 P at 1.51 Å and 1 Cr at 1.90 Å (P–O–Cr 162°)", "O4": "1 P at 1.53 Å and 1 Cr at 1.88 Å (P–O–Cr 135°)"}, "lowest_mixture_of_other_formulas": [{"formula": "Cr2P4O13", "space_group": "P2_1/c", "share_of_atoms": 0.95, "formation_energy_eV_per_atom": -2.445, "structure_is_from": "the Materials Project"}, {"formula": "O2", "share_of_atoms": 0.05}], "energy_above_that_mixture_meV_per_atom": 49}, "notes_on_the_results": {"notes": ["The states at the Fermi level are averaged over about 0.1 eV. Its bands overlap so little that this average may be what gives it most of them, so they and the Sommerfeld coefficient are only rough.", "Through its 6 O, Cr shares corners with 6 P. Through its 4 O, P shares corners with 3 Cr and 1 P (P–O–P 130°).", "Another structure of this formula, one from the Materials Project in space group P2_1, lies 25 meV per atom below the crystal. That structure has a formation energy of −2.299 eV per atom and 12.4 Å³ per atom, and is listed with 20 atoms in its primitive cell. On its own mesh of k-points, that structure's gap is 0.6 eV in r²SCAN+U (a full calculation may find another magnetic order, and a gap that differs by about 1 eV).", "The magnetic order is undecided, since the lowest states are too close to rank with confidence.", "The gap depends on the order: in r²SCAN+U and on the same k-points, another state, with opposed spins and no net moment, has a gap of 0.56 eV.", "Occupations of the d shells' natural orbitals, out of 1 for each spin, with U = 1 eV on Cr: Cr, majority 0.97, 0.96, 0.44, 0.36, 0.33 and minority 0.29, 0.28, 0.18, 0.14, 0.13.", "The electrons with a U may settle in several states, and this is the lowest that a search found in this cell.", "It has no gap, as the valence and conduction bands overlap, by at least 0.14 eV.", "The crystal comes out as a metal with its U, which suits insulators: a U favours moments, and an order of charges or orbitals that would open a gap can be missed."]}, "run_times": {"relaxation_and_ground_state": ["The learned potential PET-OMat, first guess at the structure, which DFT may not use (10 atoms): 11 s on 4 vCPUs (AMD EPYC).", "r²SCAN+U single point, 19 runs (10 atoms): from 9 s (48 k-points, spin-polarised, light settings) to 24 s (192 k-points, spin-polarised, light settings) on 4 vCPUs (AMD EPYC), summing to 5.5 min.", "r²SCAN+U single point, 15 runs (spin-polarised): from 10 s (20 atoms, 96 k-points, light settings) to 2.5 min (40 atoms, 256 k-points) on 16 vCPUs, summing to 8.5 min.", "r²SCAN+U search for the lowest filling of the orbitals, 2 runs (10 atoms, 24 k-points, spin-polarised, light settings): 10 to 38 s each on 4 vCPUs (AMD EPYC).", "r²SCAN+U relaxation, 4 runs (spin-polarised): from 19 s (10 atoms, 384 k-points, 8 steps) to 74 s (40 atoms, 60 k-points, 5 steps) on 16 vCPUs (AMD EPYC), summing to 2.8 min.", "r²SCAN+U single point with band energies, 5 runs (10 atoms, 1,024 k-points, spin-polarised): from 21 s (bands at 29 k-points) to 40 s (bands at 631 k-points) on 16 vCPUs (AMD EPYC), summing to 2.3 min.", "Together these used 4.1 vCPU-hours."]}}